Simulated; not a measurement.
{"formula": "PbNpF6", "space_group": "Fm-3m", "property": "electric field gradients and quadrupole couplings", "method": {"name": "r²SCAN+U (U = 1 eV on Np)", "program": "dft", "known_error": "In our tests on 74 crystals, none a known magnet or with a U, 83 quadrupole couplings lay typically 10% from the measured ones, but small ones can be far off, and in four salts with nearly degenerate d orbitals Fe's Mössbauer splittings were mostly 1.6 to 3 times too large."}, "notes": ["The gradients are for atoms at rest. Vzz is the tensor's principal value of largest size.", "Spin–orbit coupling is left out, which can move the gradients at and beside Pb and Np. In our tests it moved some heavy elements' by next to nothing, and Bi's in Bi₂Se₃ by over half.", "The gradients are those of the magnetic state, whose order, uneven filling of the orbitals or slight distortion can give a site a gradient or an asymmetry that the structure's symmetry forbids. Where it makes a site's atoms differ, the largest is given.", "The remaining notes are on the crystal's structure and ground state.", "The ground state's moments on neptunium are the spins alone, without the orbital moments that spin–orbit coupling brings. The real moments on neptunium, and their order, may be quite different, or they may vanish.", "With spin–orbit coupling a gap in r²SCAN+U is usually too narrow, so it needn't be nearer the real one than the gap without.", "r²SCAN+U can choose the wrong magnetic order, or give one to a crystal that really has none."], "caution": "The crystal's structure or ground state is in some doubt; see the notes after the results.", "values": {"sites": {"Pb": {"Vzz_1e21_V_per_m2": 0.0}, "Np": {"Vzz_1e21_V_per_m2": 0.0}, "F": {"Vzz_1e21_V_per_m2": 5.88, "asymmetry": 0.0, "Vzz_axis": "along ⟨100⟩ (towards a neighbouring Np)"}}}, "structure": {"cell": {"a": 9.249}, "sites": [["Pb", "4a", 0, 0, 0], ["Np", "4b", 0.5, 0.5, 0.5], ["F", "24e", 0.2649, 0, 0]], "relaxed_in": "r²SCAN+U (U = 1 eV on Np)", "starting_structure": "a calculated one from the Alexandria database"}, "ground_state": {"method": "r²SCAN+U", "program": "dft", "energy_above_hull_meV_per_atom": 74, "magnetic_order": "ferromagnetic", "kind_of_order_is_decided_in_this_method": false}, "notes_on_the_results": {"notes": ["Among the atoms of F, Vzz lies along 3 different directions.", "By Löwdin's projections, F's p orbital along the axis of Vzz holds 1.78 electrons, and the two across it 1.90 each on average. These counts move charge from anions to cations, so they compare only between sites with like neighbours, and to about 0.03 electron. In our tests an imbalance of under 0.2 electron followed the gradient poorly.", "The remaining notes are on the crystal's structure and ground state.", "The magnetic order is undecided, since the lowest states are too close to rank with confidence.", "The gap depends on the order: in r²SCAN+U and on the same k-points, another state, with opposed spins and no net moment, has a gap that is 0.11 eV wider.", "The electrons with a U may settle in several states, and this is the lowest that a search found in this cell."]}, "run_times": {"this_property": ["r²SCAN+U single point with electric field gradients (8 atoms, 6×6×6 k-mesh, spin-polarised): 23 s on 4 vCPUs (Intel Xeon).", "r²SCAN+U single point (8 atoms, 6×6×6 k-mesh, spin-polarised): 23 s on 4 vCPUs (Intel Xeon).", "Together these used 3.1 vCPU-minutes."]}}